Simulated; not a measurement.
{"formula": "BaU2Te5", "space_group": "I4/mcm", "property": "altermagnetism and spin splitting", "method": {"name": "r²SCAN+rVV10", "program": "dft", "known_error": "Its classing of a given order agreed with a second analysis for all 137 antiferromagnets in our tests, and r²SCAN overstated the largest splitting by 40% in the one metal that we set against photoemission (Yang et al., arXiv:2405.12575)."}, "notes": ["These values belong to the calculated collinear order, which may well not be the real one, and another order would have others.", "The remaining notes are on the crystal's structure and ground state.", "A partly filled 5f shell has several states in r²SCAN, and a calculation can end in one that is up to 0.1 eV per atom above the lowest, with another gap and another ranking of the magnetic orders.", "The moments on uranium are the spins alone, without the orbital moment, which opposes the spin and is usually as large or larger. The real moments on uranium, and their order, may be quite different, or they may vanish.", "The ground state's two gaps alone don't show whether spin–orbit coupling has inverted the bands.", "r²SCAN+rVV10 can choose the wrong magnetic order, or give one to a crystal that really has none."], "caution": "The crystal's structure or ground state is in some doubt; see the notes after the results.", "structure": {"cell": {"a": 8.405, "c": 14.757}, "sites": [["Ba", "4a", 0, 0, 0.25], ["U", "8h", 0.1547, 0.6547, 0], ["Te", "4c", 0, 0, 0], ["Te", "16l", 0.1482, 0.6482, 0.3641]], "relaxed_in": "r²SCAN+rVV10", "starting_structure": "a calculated one from the Materials Project"}, "values": {"is_altermagnet": true, "largest_spin_moment_within_a_sphere_μB": 2.15, "wave_type": "d", "mean_splitting_in_the_top_1_eV_of_filled_states_eV": 0.04, "mean_splitting_in_the_bottom_1_eV_of_empty_states_eV": 0.026, "largest_splitting_in_those_filled_states_eV": 0.198, "is_clearly_below_other_sorts_of_order": false, "best_other_order_less_best_altermagnet_meV_per_magnetic_atom": -0.4}, "ground_state": {"method": "r²SCAN+rVV10", "program": "dft", "energy_above_hull_meV_per_atom": 19, "magnetic_order": "antiferromagnetic", "kind_of_order_is_decided_in_this_method": false}, "notes_on_the_results": {"notes": ["In the calculated order, spins are parallel out to 3.68 Å, and opposed in all of the U–U pairs at 4.50 Å and in none at 6.36 Å. The real crystal's pattern can be another.", "It is an altermagnet, of d-wave type. No translation or inversion takes one spin's atoms to the other's, but a fourfold rotation does. So the two spins' bands are split, with a sign that changes across two surfaces through Γ. Of the orders that were searched, the best that isn't an altermagnet lies within 1 meV per U of it, which is too close to rank. An order that alternates from cell to cell is no altermagnet. For each of the 3 distinct ways to double the cell, the one that is most like this order was also run, with no atom moved from this order's own relaxed structure. The lowest of those, which alternates across the (101) planes, lies within 1 meV per U of it, which is too close to rank. The energy that is given for the best other order counts the lowest of the doubled cells too.", "The splittings leave out spin–orbit coupling, and are between each band and the same band of the other spin at its k-point. A mean splitting is over a mesh of 251 k-points that is skewed to keep off the planes where symmetry allows no splitting. The largest splitting found in the top 1 eV of the filled states is 0.20 eV, between −0.92 and −0.72 eV from the valence top, at a point near k = (0.25, 0.16, 0). Bands are paired in order of energy, which understates a splitting where they cross. Here k is in the reciprocal axes of the conventional cell.", "The remaining notes are on the crystal's structure and ground state.", "In r²SCAN+rVV10, a gap as narrow as this crystal's is often half the real one, or less."]}, "run_times": {"this_property": ["r²SCAN+rVV10 single point with band energies (16 atoms, 6×6×6 k-mesh, bands at 125 k-points, spin-polarised): 1.9 min on 16 vCPUs (AMD EPYC).", "r²SCAN+rVV10 single point, 4 runs (spin-polarised): from 24 s to 2.4 min (both of those: 32 atoms, 32 k-points) on 16 vCPUs (AMD EPYC), summing to 4.1 min.", "Together these used 96 vCPU-minutes."]}}